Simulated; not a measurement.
{"formula": "Hf2Co2Pd", "space_group": "P4/mbm", "property": "relaxed structure and formation energy", "method": {"name": "r²SCAN", "program": "dft", "known_error": "On magnetic metals in our tests, it missed measured formation enthalpies by 0.08 eV per atom and volumes by 2% on average. Its competing phases and elements may have used any of our builds. Put on one zero, their energies agreed within 0.13 meV per atom in nine of ten, but about one magnetic run in fifty ended in another state."}, "notes": ["A learned potential took the relaxation's first steps, and DFT finished it. No distortion of lower symmetry was looked for, except any that an order of spins or orbitals brings, so the crystal may be unstable against one.", "The values with spin–orbit coupling rest on a further run, with no atom moved and the spins started along c. All the others leave it out.", "The hull is built from a list of measured and predicted phases of these elements, in the same method. Most of those were relaxed by a learned potential and then loosely by DFT, which in a few left the potential's cell as it was.", "In our tests the cohesive energies of 22 transition metals missed by 0.4 eV per atom on average, and a compound carries its elements' errors in proportion.", "The states at the Fermi level are averaged over about 0.1 eV.", "Our list of phases has no other structure of this formula, so none was compared.", "r²SCAN puts the magnetic metals Cr, Fe and Co too low in energy beside many of their compounds, so one that has been made can seem unstable, most of all where that element is among its competing phases. In our tests, the formation energies of CoSb, Co₂P, Zr₂Co, HfCo₂, FeGe, FeSi and Cr₃Si lay about 0.1 to 0.2 eV per atom above measured ones, but those of Pt's alloys with Cr or Fe (CrPt₃, FePt, FePt₃ and Fe₃Pt) lay about as far below.", "r²SCAN can give a metal moments that are too large, or that the real one lacks, and can choose the wrong order."], "caution": "Some of these results are doubtful; see the notes after them.", "values": {"formation_energy_eV_per_atom": -0.39, "energy_above_hull_meV_per_atom": 125, "cohesive_energy_eV_per_atom": 5.65, "band_gap_eV": 0.0, "states_at_fermi_level_per_eV_per_atom": 0.57, "unenhanced_sommerfeld_coefficient_mJ_per_K2_per_mol_of_atoms": 1.35, "density_g_per_cm3": 12.39, "volume_Å3_per_atom": 15.58, "magnetic_order": "antiferromagnetic", "kind_of_order_is_decided_in_this_method": false, "net_moment_μB_per_formula_unit": 0.0, "formation_energy_with_spin_orbit_eV_per_atom": -0.397, "band_gap_with_spin_orbit_eV": 0.0, "states_at_fermi_level_with_spin_orbit_per_eV_per_atom": 0.59, "dimensions_of_bonding": 3, "is_polar": false, "nearest_neighbours_Å": {"Co–Co": 2.34, "Hf–Co": 2.56, "Co–Pd": 2.78}, "neighbours": {"Hf": "6 Co (2 at 2.56 and 4 at 2.66 Å), 4 Pd at 3.02 Å and 2 Hf at 3.22 Å", "Co": "1 Co at 2.34 Å, 6 Hf (2 at 2.56 and 4 at 2.66 Å) and 2 Pd at 2.78 Å", "Pd": "4 Co at 2.78 Å, 8 Hf at 3.02 Å and 2 Pd at 3.22 Å"}, "lowest_mixture_of_other_formulas": [{"formula": "HfCo", "space_group": "Pm-3m", "share_of_atoms": 0.62, "formation_energy_eV_per_atom": -0.412, "structure_is_from": "the Materials Project"}, {"formula": "HfPd3", "space_group": "P6_3/mmc", "share_of_atoms": 0.267, "formation_energy_eV_per_atom": -0.881, "structure_is_from": "the Materials Project"}, {"formula": "Hf6Co23", "space_group": "Fm-3m", "share_of_atoms": 0.114, "formation_energy_eV_per_atom": -0.211, "structure_is_from": "the Materials Project"}], "energy_above_that_mixture_meV_per_atom": 125}, "structure": {"cell": {"a": 6.956, "c": 3.221}, "sites": [["Hf", "4g", 0.1786, 0.6786, 0], ["Co", "4h", 0.3809, 0.8809, 0.5], ["Pd", "2b", 0, 0, 0.5]], "relaxed_in": "r²SCAN", "before_relaxation": {"source": "a calculated one from the Alexandria database", "space_group": "P4/mbm", "cell": {"a": 6.885, "c": 3.287}, "sites": [["Hf", "4g", 0.1721, 0.6721, 0], ["Co", "4h", 0.3746, 0.8746, 0.5], ["Pd", "2b", 0, 0, 0.5]]}}, "notes_on_the_results": {"notes": ["The formation energy is relative to hcp Hf, ferromagnetic fcc Co (lower in r²SCAN than its usual form) and fcc Pd (ferromagnetic in r²SCAN, unlike the real metal; the moments lower that metal by about 10 meV per Pd atom).", "The magnetic order is undecided, since the lowest states are too close to rank with confidence."]}, "run_times": {"relaxation_and_ground_state": ["The learned potential PET-OMat, first guess at the structure, which DFT may not use (10 atoms): 7 s on 4 vCPUs (Intel Xeon).", "r²SCAN single point, 11 runs: from 17 s (10 atoms, 275 k-points, light settings) to 97 s (20 atoms, 108 k-points, spin-polarised, light settings) on 4 vCPUs (Intel Xeon), summing to 9.3 min.", "r²SCAN single point, 5 runs (spin-polarised): from 12 s (20 atoms, 108 k-points, light settings) to 40 s (10 atoms, 550 k-points) on 16 vCPUs, summing to 1.8 min.", "r²SCAN relaxation, 3 runs (spin-polarised): from 14 s (10 atoms, 252 k-points, 5 steps) to 6.4 min (40 atoms, 64 k-points, 6 steps) on 16 vCPUs, summing to 6.9 min.", "r²SCAN single point, 2 runs (20 atoms, 108 k-points, spin-polarised, light settings): 79 s to 5.6 min each on 16 vCPUs.", "r²SCAN single point with band energies (10 atoms, 550 k-points, bands at 246 k-points, spin-polarised): 28 s on 16 vCPUs (AMD EPYC).", "r²SCAN single point with density of states (10 atoms, 108 k-points, 864-point k-mesh for the density of states, spin-polarised): 25 s on 16 vCPUs (Intel Xeon).", "r²SCAN+SOC single point with density of states (10 atoms, 108 k-points, 864-point k-mesh for the density of states): 88 s on 16 vCPUs (Intel Xeon).", "Together these used 5.4 vCPU-hours."]}}